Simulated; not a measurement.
{"formula": "LaRh4Se8", "space_group": "R-3m", "property": "optical response and colour of a metal", "method": {"name": "r²SCAN", "program": "dft", "known_error": "In our tests on 21 metals, its reflectance near 633 nm missed the measured one by 4 percentage points in the median, but by 19 to 28 in copper, TiN and AuAl₂, and in an earlier test by 38 in VN."}, "notes": ["The spectrum is that of independent particles, without local fields or spin–orbit coupling. The free electrons' damping isn't calculated, but taken as 0.1 eV. The transitions between bands are smeared by 0.1 eV, and their lifetimes, which would smooth peaks and dips, are left out.", "A reflectance is a flat surface's at normal incidence, and the colour is that of its mirror reflection in daylight. They and ε are means over polarisations. The film is free-standing and has that mean ε, and the sunlight is AM1.5G. The sphere is far smaller than the wavelength, and a value for a range is a mean over photon energy.", "r²SCAN misplaces the f levels of La, so the transitions from or to them are unreliable.", "The lowest plasmon is taken as the first energy at which ε₁ rises through zero with an ε₂ under 2, or under 5 if that zero is sharp. The strongest peak of energy loss can lie far higher. Over 8 eV ε₁ often grazes zero, so the plasmon can be many eV wide, and another zero could have counted. Its energy hasn't been tested against measurement."], "caution": "The crystal's structure or ground state is in some doubt; see the notes after the results.", "values": {"unscreened_plasma_energy_of_free_electrons_eV": 1.35, "least_unscreened_plasma_energy_over_polarisations_eV": 1.04, "polarisation_of_plasmon_and_onset": "across c", "lowest_plasmon_eV": 18.57, "interband_onset_eV": null, "reflectance_percent": {"450 nm": 42, "550 nm": 44, "633 nm": 42, "650 nm": 42}, "permittivity_at_633_nm": {"ε1": 13, "ε2": 15}, "interband_ε2": {"0.5 eV": 14, "0.75 eV": 3.4, "1 eV": 1.7, "1.25 eV": 2.9, "1.5 eV": 8.7, "2 eV": 15, "3 eV": 11, "5 eV": 7.0}, "colour_CIELAB": {"L*": 72, "a*": -2, "b*": 1, "C*": 2}, "sunlight_absorbed_by_an_opaque_piece_percent": 61, "daylight_through_a_10_nm_film_percent": 27, "width_of_hyperbolic_range_eV": 0.0, "absorption_of_a_small_sphere_in_water_um2_per_um3": {"400 to 700 nm": 12, "700 to 1350 nm": 2.2}, "mean_interband_ε2_from_800_to_2500_nm": 4.5}, "structure": {"cell": {"a": 7.51, "c": 18.878}, "sites": [["La", "3a", 0, 0, 0], ["Rh", "3b", 0, 0, 0.5], ["Rh", "9d", 0.5, 0, 0.5], ["Se", "6c", 0, 0, 0.2347], ["Se", "18h", 0.163, 0.837, 0.5662]], "relaxed_in": "r²SCAN", "starting_structure": "a calculated one from the Alexandria database"}, "ground_state": {"method": "r²SCAN", "program": "dft", "energy_above_hull_meV_per_atom": 89, "magnetic_order": "none", "kind_of_order_is_decided_in_this_method": false}, "notes_on_the_results": {"notes": ["The free electrons' plasma energy is 1.35 eV (1.5 across c and 1.0 along c). The plasmon is given for light polarised across c, where the crystal conducts best. That polarisation's ε₁ first rises through zero at 0.22 eV, but with an ε₂ of 39 that is too damped to count as a plasmon. The lowest zero that is sharp, or has little loss, is the plasmon at 18.57 eV.", "Up to 8 eV, the mean ε₂ of the transitions between bands has a local peak of 16 at 2.2 eV. For light polarised across c, the ε₂ of the transitions between bands is already over 1 at 0.3 eV, the lowest energy that is looked at, so no onset is given. A clear window, in which it stays under 1 just above the plasmon, is looked for only where the plasmon lies under 5 eV.", "At 633 nm, by axis, ε is 16 + 19i across c and 8.5 + 6.1i along c. Depending on the polarisation, it reflects 49% across c and 30% along c, a contrast of 18 points by the unrounded values.", "Between 0.5 and 5 eV, a small sphere of it in water absorbs with its most prominent peak at 0.62 eV, where its cross-section for each volume is 6.2 μm² per μm³ and ε is −0.50 + 8.1i for the polarisation that absorbs most. By 5 eV that cross-section has risen further, to 66. The sphere's plasmon needs ε₁ near −3.5 and a small ε₂.", "From 3.90 eV to 5.49 eV, ε₁ is negative for one polarisation and positive for another, and that is the widest of several such stretches. But to count as hyperbolic it has to be larger in size than ε₂ in both, and no such range is 0.05 eV wide. Within that stretch it comes nearest at 4.60 eV, where ε is −2.0 + 6.1i across c and 6.9 + 9.3i along c.", "The remaining notes are on the crystal's structure and ground state.", "The magnetic order is undecided, since the lowest states are too close to rank with confidence.", "The ground state's Fermi level lies about 0.1 eV below a gap of about 0.9 eV, with 1 hole between them for every 13 atoms."]}, "run_times": {"this_property": ["r²SCAN single point with independent-particle optics (13 atoms, 6×6×6 k-mesh, 222 bands, k·p interpolation between the k-points): 2.8 min on 4 vCPUs (Intel Xeon)."]}}